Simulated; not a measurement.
{"formula": "HfTiS4", "space_group": "C2/m", "property": "Seebeck coefficient against doping and temperature", "of": {"carriers": "electrons"}, "method": {"name": "Boltzmann equation at a constant relaxation time, on HSE06's bands with spin–orbit coupling, as our own script fitted them to its levels and r²SCAN's", "program": "The DFT code and BoltzTraP2 26.3.1", "known_error": "In our tests on 16 doped crystals with gaps under 1 eV in r²SCAN, it missed 66 measured coefficients by 20 μV/K in the median, and nine in ten by under 70."}, "notes": ["BoltzTraP2 interpolated the bands from 613 k-points that symmetry leaves distinct, and misses further points near the edges by about 1 meV.", "Each mass is that of one parabolic band with as many electrons and the same conductivity or Seebeck coefficient. Those are of the electrons alone, and count the undoped crystal's own among them.", "The values without an axis are for grains of all orientations side by side. In so low a symmetry the axes are the conductivity's principal ones, which are found anew at each doping and temperature.", "While one sign of carrier conducts, the coefficient depends on how the relaxation time changes with energy, and not on its length. The second set of values has scattering in proportion to the density of states, which in doped crystals missed measurements by more, nearly always falling short, and sometimes had the wrong sign.", "Doping only moves the Fermi level in the static crystal's bands, which is crude at 10²¹ per cm³. Phonon drag and polarons are left out, and whether the crystal can be so doped or so heated isn't calculated."], "caution": "Some of these results are doubtful; see the notes after them.", "structure": {"cell": {"a": 13.117, "b": 3.528, "c": 6.107, "beta": 117.63}, "sites": [["Hf", "2a", 0, 0, 0], ["Ti", "2d", 0, 0.5, 0.5], ["S", "4i", 0.1209, 0, 0.7768], ["S", "4i", 0.3764, 0, 0.6996]], "relaxed_in": "r²SCAN+rVV10", "starting_structure": "a calculated one from the Alexandria database"}, "values": {"net_doping_per_cm3": [1e+18, 1e+19, 1e+20, 1e+21], "seebeck_coefficient_microvolt_per_K": {"300 K": [-576, -380, -203, -75], "600 K": [-693, -495, -302, -135], "900 K": [-595, -553, -358, -176]}, "seebeck_coefficient_with_scattering_by_density_of_states_microvolt_per_K": {"300 K": [-464, -272, -116, -40], "600 K": [-599, -402, -216, -82], "900 K": [-444, -473, -283, -121]}, "seebeck_coefficient_by_axis_microvolt_per_K": {"best conducting": {"300 K": [-566, -371, -198, -79], "600 K": [-692, -495, -302, -136], "900 K": [-668, -552, -357, -172]}, "second": {"300 K": [-604, -407, -220, -73], "600 K": [-704, -506, -311, -139], "900 K": [-621, -564, -370, -187]}, "third": {"300 K": [-557, -360, -175, -40], "600 K": [-646, -448, -254, -87], "900 K": [-39, -489, -305, -125]}}, "conductivity_over_relaxation_time_1e18_per_ohm_m_s": {"300 K": [0.039, 0.39, 3.7, 31], "600 K": [0.034, 0.34, 3.3, 30], "900 K": [0.036, 0.31, 3.0, 28]}, "conductivity_over_relaxation_time_by_axis_1e18_per_ohm_m_s": {"best conducting": {"300 K": [0.072, 0.72, 6.7, 56], "600 K": [0.061, 0.6, 5.9, 54], "900 K": [0.062, 0.55, 5.4, 50]}, "second": {"300 K": [0.033, 0.33, 3.5, 33], "600 K": [0.033, 0.33, 3.3, 31], "900 K": [0.037, 0.32, 3.1, 30]}, "third": {"300 K": [0.012, 0.11, 1.0, 5.3], "600 K": [0.0076, 0.076, 0.71, 4.6], "900 K": [0.0099, 0.054, 0.52, 3.8]}}, "undoped_seebeck_coefficient_microvolt_per_K": {"600 K": 115, "900 K": 101}, "undoped_seebeck_coefficient_with_scattering_by_density_of_states_microvolt_per_K": {"600 K": 320, "900 K": 292}, "undoped_seebeck_coefficient_by_axis_microvolt_per_K": {"best conducting": {"600 K": -347, "900 K": -196}, "second": {"600 K": 108, "900 K": 52}, "third": {"600 K": 780, "900 K": 632}}, "undoped_conductivity_over_relaxation_time_1e18_per_ohm_m_s": {"600 K": 0.00031, "900 K": 0.021}, "undoped_conductivity_over_relaxation_time_by_axis_1e18_per_ohm_m_s": {"best conducting": {"600 K": 0.00038, "900 K": 0.026}, "second": {"600 K": 0.00028, "900 K": 0.02}, "third": {"600 K": 0.00027, "900 K": 0.017}}, "undoped_carriers_of_each_sign_per_cm3": {"600 K": 4000000000000000.0, "900 K": 2.9e+17}, "fermi_level_above_the_conduction_band_bottom_eV": {"300 K": [-0.1, -0.04, 0.04, 0.16], "600 K": [-0.27, -0.15, -0.02, 0.14], "900 K": [-0.46, -0.29, -0.1, 0.11]}, "conductivity_mass_in_electron_masses": {"300 K": [0.72, 0.73, 0.76, 0.9], "600 K": [0.83, 0.84, 0.85, 0.94], "900 K": [0.92, 0.92, 0.93, 1.0]}, "seebeck_mass_in_electron_masses": {"300 K": [1.9, 1.9, 2.1, 2.6], "600 K": [2.3, 2.4, 2.4, 2.6], "900 K": [2.5, 2.5, 2.5, 2.6]}, "highest_power_factor_over_relaxation_time_1e10_W_per_m_K2_s": {"300 K": 19, "600 K": 54, "900 K": 87}, "doping_at_that_power_factor_per_cm3": {"300 K": 4e+20, "600 K": 1e+21, "900 K": 1e+21}, "seebeck_coefficient_at_that_power_factor_microvolt_per_K": {"300 K": -112, "600 K": -135, "900 K": -176}, "gap_of_these_bands_eV": 1.09}, "ground_state": {"method": "r²SCAN+rVV10", "program": "dft", "energy_above_hull_meV_per_atom": 18, "magnetic_order": "none"}, "notes_on_the_results": {"notes": ["The bands are r²SCAN's, corrected by a fit to HSE06's own levels at 65 k-points. Near the edges the fit misses a point that is left out of it by about 6 meV, on average.", "The bands have a gap of 1.09 eV, against a gap of 0.55 eV in r²SCAN with spin–orbit coupling.", "Within 0.3 eV of their bottom, the conduction bands have minima at Γ (one valley), at the zone-boundary point k = (0.5, 0.5, −0.5) (2 valleys, 0.03 eV higher) and at a point near k = (0, 0.5, 0.5) (2 valleys, 0.26 eV higher). Here k is in the reciprocal axes of the conventional cell. Valleys with a barrier of under 15 meV between them count as one.", "The undoped crystal's own electrons and holes change the coefficient by 10 μV/K or more up to 10¹⁸ per cm³ at 900 K, and the second set's often at heavier doping and lower temperature too. Those values hang on the gap, and on giving electrons and holes the same relaxation time.", "The undoped values hang on the gap, and the coefficient above all on the assumption that electrons and holes have the same relaxation time. At 600 K they hold only for a perfect crystal, since a real one's defects can outnumber so few carriers. At 600 K the coefficient can be tens of μV/K off, since the sums count no state over 18 kT from the Fermi level. At 300 K the gap is too wide for the sums to give them.", "The highest power factor is sought among the dopings of 10¹⁷ to 10²¹ per cm³ that give the coefficient the carriers' own sign, and leave the Fermi level within 0.5 eV of the gap. At 600 and 900 K it is still rising at one of those limits.", "The remaining notes are on the crystal's structure and ground state.", "At its size, the gap in r²SCAN+rVV10 is typically 20 to 40% too narrow, by our tests, and can be under half the real one."]}, "run_times": {"this_property": ["r²SCAN single point, 2 runs (6 atoms): 8 s (80 k-points) and 11 s (288 k-points) on 4 vCPUs (AMD EPYC).", "r²SCAN single point with band energies (6 atoms, 200 k-points, bands at 285 k-points): 8 s on 16 vCPUs (AMD EPYC).", "r²SCAN single point with band energies (6 atoms, 200 k-points, bands at 46 k-points): 15 s on 4 vCPUs (AMD EPYC).", "r²SCAN+SOC single point with band energies, 8 runs (6 atoms, 135 k-points): from 8 s (bands at 18 k-points) to 28 s (bands at 149 k-points) on 16 vCPUs (Intel Xeon), summing to 2.1 min.", "Gaussian-process model of a hybrid's correction to the bands, 3 runs: 2 to 3 s each on 4 vCPUs (Intel Xeon), summing to 7 s.", "HSE06+SOC single point with band energies, 2 runs (6 atoms, 48 k-points, light settings): 77 s (bands at 20 k-points) and 1.7 min (bands at 27 k-points) on 16 vCPUs (Intel Xeon).", "BoltzTraP2, band interpolation and Boltzmann transport (6 atoms, 7 bands, 613 irreducible k-points): 9 s on 4 vCPUs (Intel Xeon).", "BoltzTraP2, band interpolation and search for valleys (6 atoms, 7 bands, 613 irreducible k-points): 8 s on 4 vCPUs (Intel Xeon).", "Together these used 87 vCPU-minutes."]}}